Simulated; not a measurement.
{"formula": "WMoTe2Se2", "space_group": "P-6m2", "property": "lattice thermal conductivity", "of": {"temperature_K": 300}, "method": {"name": "the phonons' Boltzmann equation with three-phonon, four-phonon and isotope scattering, and wave-like tunnelling between branches, on forces from r²SCAN+rVV10", "program": "The DFT code, phono3py 4.13 and FourPhonon 1.3, with our own scripts for the force constants", "known_error": "In our test of r²SCAN+rVV10 near 300 K on 14 crystals of layers or chains, and none of molecules, it was typically a factor of 1.4 from the measured value, and mostly too high."}, "notes": ["The conductivity is a mean over directions, for the perfect lattice as it is at 0 K, whether or not that survives to this temperature.", "The force constants were fitted to the forces in 124 randomly displaced supercells, with Born charges found by perturbation theory with r²SCAN.", "Across weak bonds the value is the least sure: in three layered crystals, other random supercells moved it by 11 to 24%, and the ratio of the best direction to the worst by up to 37%.", "The strongest bonds set the cubic forces' share, which says little of a loosely held atom.", "The carriers' medians are weighted by the heat that each mode carries, and that of the free path needn't be the product of the other two. These medians follow whichever modes still carry the heat, so more scattering can raise them.", "The carriers' speed along a direction is only its part that way, and the figures that name no direction are of the mean.", "Branches are counted from the lowest at each wavevector.", "The phonons' mesh has 2,205 wavevectors, and a listed mode's share of the heat is that of all its equivalent wavevectors together. The modes nearest Γ also stand for the longer waves that the mesh misses, so their shares, and those of the lowest frequencies, depend on the mesh.", "The grains' walls are taken to scatter every phonon. The values by axis within one grain include tunnelling.", "The crystal is taken as perfectly ordered, and any mixing of its elements on one kind of site, as in a solid solution, would usually lower the conductivity, and greatly if their masses differ widely.", "Wavevectors q are in the reciprocal axes of the conventional cell.", "The values leave out spin–orbit coupling.", "The remaining notes are on the crystal's structure and ground state.", "Without spin–orbit coupling, a narrow gap in r²SCAN+rVV10 of a compound of Sb, Te, Hg or Tl can be too wide as well as too narrow.", "With spin–orbit coupling a gap in r²SCAN+rVV10 is usually too narrow, so it needn't be nearer the real one than the gap without."], "values": {"conductivity_W_per_m_K": 22, "conductivity_by_axis_W_per_m_K": {"a": 33, "b": 33, "c": 1.7}, "isotopically_pure_conductivity_W_per_m_K": 24, "conductivity_in_100_nm_grains_W_per_m_K": 11, "conductivity_by_axis_within_one_100_nm_grain_W_per_m_K": {"a": 16, "b": 16, "c": 0.56}, "frequency_below_which_heat_is_carried_in_100_nm_grains_cm-1": {"50%": 74, "90%": 114}, "percent_of_heat_by_the_lowest_three_branches_in_100_nm_grains": 49, "lattice_thermal_diffusivity_mm2_per_s": 13, "isochoric_heat_capacity_MJ_per_m3_K": 1.69, "heat_carriers": {"median_free_path_nm": 100, "median_speed_km_per_s": 2.4, "median_lifetime_ps": 38, "percent_of_heat_capacity_that_carries_half_the_heat": 4.0}, "heat_carriers_along_the_best_direction": {"median_speed_km_per_s": 2.1, "median_lifetime_ps": 37, "percent_of_heat_capacity_that_carries_half_the_heat": 2.5}, "heat_carriers_along_the_worst_direction": {"median_speed_km_per_s": 1.3, "median_lifetime_ps": 110, "percent_of_heat_capacity_that_carries_half_the_heat": 0.09}, "frequency_below_which_heat_is_carried_cm-1": {"50%": 62, "90%": 101}, "percent_of_heat_by_frequency_cm-1": {"0 to 20": 6, "20 to 40": 19, "40 to 60": 23, "60 to 80": 26, "80 to 100": 16, "100 to 120": 7, "over 120": 4}, "percent_of_heat_by_branch": {"1": 15, "2": 17, "3": 18, "4": 13, "5": 21, "6": 13, "7 to 18": 3}, "modes_that_carry_the_most_heat": [{"branch": 3, "at": "q = (1/21, 0, 1/5)", "equivalent_wavevectors": 12, "frequency_cm-1": 25, "speed_km_per_s": 4.0, "lifetime_ps": 140, "percent_of_heat": 2.6}, {"branch": 3, "at": "q = (1/21, 0, 0)", "equivalent_wavevectors": 6, "frequency_cm-1": 23, "speed_km_per_s": 4.3, "lifetime_ps": 130, "percent_of_heat": 1.6}, {"branch": 5, "at": "q = (2/21, 1/21, 2/5)", "equivalent_wavevectors": 24, "frequency_cm-1": 59, "speed_km_per_s": 3.6, "lifetime_ps": 48, "percent_of_heat": 1.2}, {"branch": 5, "at": "q = (2/21, 1/21, 1/5)", "equivalent_wavevectors": 24, "frequency_cm-1": 59, "speed_km_per_s": 3.6, "lifetime_ps": 43, "percent_of_heat": 1.1}, {"branch": 5, "at": "q = (1/7, 1/21, 2/5)", "equivalent_wavevectors": 24, "frequency_cm-1": 77, "speed_km_per_s": 3.2, "lifetime_ps": 57, "percent_of_heat": 1.1}, {"branch": 2, "at": "q = (1/21, 0, 1/5)", "equivalent_wavevectors": 12, "frequency_cm-1": 16, "speed_km_per_s": 2.5, "lifetime_ps": 150, "percent_of_heat": 1.1}, {"branch": 5, "at": "q = (1/7, 1/21, 1/5)", "equivalent_wavevectors": 24, "frequency_cm-1": 77, "speed_km_per_s": 3.2, "lifetime_ps": 53, "percent_of_heat": 1.1}, {"branch": 5, "at": "q = (1/21, 0, 2/5)", "equivalent_wavevectors": 12, "frequency_cm-1": 28, "speed_km_per_s": 3.0, "lifetime_ps": 100, "percent_of_heat": 1.0}], "heat_capacity_weighted_anharmonic_linewidth_percent_of_frequency": 0.34, "cubic_forces_at_classical_thermal_displacements_percent_of_harmonic": 13, "four_phonon_percent_of_heat_carrying_phonons_scattering": 3, "tunnelling_percent_of_conductivity": 0}, "structure": {"cell": {"a": 3.412, "c": 13.708}, "sites": [["W", "1a", 0, 0, 0], ["Mo", "1d", "1/3", "2/3", 0.5], ["Te", "2g", 0, 0, 0.3655], ["Se", "2h", "1/3", "2/3", 0.1187]], "relaxed_in": "r²SCAN+rVV10", "starting_structure": "a calculated one from the Alexandria database"}, "ground_state": {"method": "r²SCAN+rVV10", "program": "dft", "energy_above_hull_meV_per_atom": 35, "magnetic_order": "none"}, "notes_on_the_results": {"notes": ["The conductivity would be 4% higher without four-phonon scattering, and 14% lower in the relaxation-time approximation.", "Our own correction for the longest sound waves, which phono3py's mesh samples poorly, gives 4% of the conductivity.", "By the fitted force constants, the lowest optical mode at Γ is 22 cm⁻¹, moving the atoms mostly perpendicular to c, with 36% of its kinetic energy on Te, 27% on W, 23% on Se and 13% on Mo; and the lowest mode of the waves that double the cell, at A, is 16 cm⁻¹, moving the atoms mostly perpendicular to c, with 73% of its kinetic energy on Te and 27% on Mo. Under 40 cm⁻¹ the fit can be off by tens of cm⁻¹, and can hide a weak instability. A mode can be low because its atoms are heavy, so these shares needn't show which atom is held most loosely.", "A separate calculation of its harmonic spectrum, by frozen waves, found no imaginary mode at its own wavevectors."]}, "run_times": {"this_property": ["Drawing of randomly displaced supercells: 1 s on 4 vCPUs (Intel Xeon).", "r²SCAN+rVV10 single point, 98 runs: from 7 s (24 atoms, 18 k-points) to 28 s (30 atoms, 24 k-points) on 16 vCPUs, summing to 21 min.", "r²SCAN+rVV10 single point, 30 runs (18 atoms): from 16 s (18 k-points) to 28 s (20 k-points) on 4 vCPUs (AMD EPYC), summing to 9.9 min.", "r²SCAN DFPT permittivity and Born charges with their ground state (6 atoms, 363 k-points, further k-points of its own for the field's response): 20 s on 16 vCPUs (AMD EPYC).", "phono3py and FourPhonon, phonon Boltzmann transport with three-phonon scattering and randomly sampled four-phonon processes, after a fit of force constants to given forces (6 atoms, 2,205 three-phonon q-points): 7.1 min on 16 vCPUs (AMD EPYC).", "Together these used 8.3 vCPU-hours."]}}